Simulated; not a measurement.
{"film": "amorphous In–Ga oxide (In:Ga = 1:1)", "defect": "one added F", "series": "Added F atoms in amorphous In–Ga oxide (In:Ga = 1:1), from site to site", "method": "Plane-wave PAW DFT in our DFT code, at the one k-point (¼, ¼, ¼) and at the film's own fixed lattice. r²SCAN found the structures, with the middle of a smooth cutoff at 330 eV in the searches and then at 540 eV. HSE06, DD-PBE0 and HISS are single points at those structures, at 510 eV. DD-PBE0 has 1/ε∞ = 0.275 of exact exchange, by the film's calculated ε∞, and HISS is a double range-separated hybrid. An even number of electrons was relaxed without spin, and then tested for a lower magnetic state in r²SCAN, but not in the hybrids. \"HSE06, relaxed\" is no single point, but has each structure converged again in HSE06. At each charge DFT relaxed starting structures about the site. Where a first round of those gave a form of the wanted sort, with an even number of electrons, a learned potential proposed more. The lowest form of that sort was taken, which needn't be the lowest in the cell. Where hops were searched, it then settled, step by step, into any lower minimum that it reaches with its charge kept, either over less than 0.2 eV or, if that minimum is no hop away, by a way no higher than its lowest hop. The film wasn't annealed about it. Only the ion F⁻ was searched, between the film's atoms or in the place of an O that it pushes out. The first starts lay within about 3.5 Å of the chosen O, and were followed wherever they relaxed to. A formation energy has the Fermi level at the same method's conduction edge, counts F from ½F₂ at rest, and has Kumagai and Oba's correction for a charge's images. The edges are from a 2×2×2 mesh through Γ. Electrons that spread over more than a quarter of the atoms are the band's, and give no value. Atoms' charges and spins, lengths and harmonic wavenumbers are r²SCAN's, the last with all but the defect's own atoms held. A free energy adds the ideal gases, those atoms' modes and an O₂'s spin states, less the chosen O's three modes for each O of the film that those atoms include or replace, and no other change in the film's vibrations or edges. To see whether the glass itself had relaxed, each of r²SCAN's forms was undone and relaxed, which can miss a gain. A form one hop away wasn't, and may include one. It's the end of a hop that was recorded, and others may end lower. In, Ga and Zn count as bonded to O, F or N within 2.65, 2.35 and 2.5 Å, and to Cl within 0.35 more. Two anions are bonded within 2.1 Å, or 2.3 with Cl. A metal's count of O leaves out an added O₂. Its bond to O is broken or made if it passes that length by 0.15 Å on both sides. Coordinates are in Å from the middle of the defect's anions, or from the O that has most of a lone hole, as are a form's distances to the chosen site and to other forms. The film's change leaves out any atom that is added or taken out, with its bonds.", "film's_making": "The film is modelled by 8 cubic, periodic and stoichiometric cells of 180 atoms, with no surface and no hydrogen of their own. A learned potential cooled each from a melt, at 10 K/ps from 1,900 to 700 K, at no pressure. r²SCAN relaxed the cells to zero pressure, though a cube keeps a shear stress of about 1 GPa, and aged them: it put a vacancy (neutral, and +2) or a proton at each O, or a hydride beside each metal atom, relaxed, undid that and relaxed again, and kept any form that was over 0.04 eV lower with no O–O or metal–metal bond. A wider search can still find lower ones. A sputtered or ALD film isn't made so, and its structure may differ.", "known_errors": "At 30 sites of ten such defects in three compositions, r²SCAN's search was repeated with up to twice the starts and other random shakes. Of their 55 forms, 51 kept their energy within 0.05 eV. The other four differed by 0.3 to 0.5 eV (20 to 35% of r²SCAN's mean gap), two each way, so a search can miss a lower form. In cells four times as large, relaxed again in r²SCAN at the lower cutoff and with no new search, 55 formation energies moved by 0.13 eV, and 39 levels by 0.12 (root mean squares; both about 9% of that gap). Those of charged added O, of two holes and of two trapped electrons moved by up to 0.5. At the same structures, 16 r²SCAN levels differed in VASP by 0.04 eV, and 47 formation energies by 0.08 (root mean squares; 3 and 6% of that gap).", "lab_check": "No energy or level of this defect in an amorphous film was compared with a measurement, so those and their trends with composition are unchecked. In crystals, the enthalpies of making ZnF₂ and GaF₃ from their metals' oxides and F₂, with O₂ given off, were compared with measured ones, at 298 K and with r²SCAN's harmonic modes. HSE06's were 2.5% off (0.05 eV for each F; a root mean square), within our bar of 0.2 eV, r²SCAN's and DD-PBE0's 3%, and HISS's 6%. HSE06's gap of amorphous InGaZnO₄ is 21% under measured ones, and DD-PBE0's and HISS's are 8 to 9% over.", "cell": {"atoms": "In36 Ga36 O108", "side_Å": 13.23, "film's_density_g/cm³": 6.02}, "site": "cell 6, site 79, an O that was chosen at random, apart from its cell's others", "cell's_gap_eV": {"r²SCAN": 1.8, "HSE06": 2.84, "DD-PBE0": 3.78, "HISS": 3.79, "HSE06, relaxed": 2.9}, "calculated_static_permittivity_in_the_correction": 12.9, "charges": [{"charge": "−1", "starting_structures": "45", "it_is": "a fluoride ion", "its_anions": [{"atom": "F", "its_metals_(and_how_many_O_each_has)": "In at 2.16 Å (5 O), In at 2.28 Å (4 O)", "Bader_charge_e": -0.81}], "from_the_chosen_site_Å": 3.22, "film's_change": {"furthest_move": "O by 0.61 Å", "move_over_0.5_Å": "1 O", "bonds_made": "2 In–O"}, "atoms_within_3.5_Å_xyz": "F 0.00 0.00 0.00; In -1.32 1.71 0.18; In -0.22 -1.51 1.70; O -2.14 0.33 1.60; O 1.40 0.01 -2.30; O 0.92 -2.55 0.31; O 0.22 2.35 1.41; In 2.79 -0.28 -0.67; O -0.51 2.36 -1.79; O 0.42 -0.13 2.99; Ga 1.21 1.89 -2.05; O -1.94 -2.27 0.62; Ga 1.46 1.32 2.38; O 2.74 0.35 1.44; O -1.10 -1.83 -2.37; O -2.99 0.76 -0.89; Ga -3.11 -0.81 0.39; O 2.54 1.85 -0.86; Ga 0.21 -1.00 -3.29; In -0.72 -3.28 -0.90", "its_own_atoms'_wavenumbers_cm⁻¹": [358, 277, 154], "formation_energy_eV": {"r²SCAN": -3.3, "HSE06": -3.24, "DD-PBE0": -3.7, "HISS": -3.97, "HSE06, relaxed": -3.27}, "of_which_the_images'_correction_in_r²SCAN_eV": 0.1, "to_add_for_a_free_energy_eV": {"against": "1 bar of F₂", "100 °C": 0.31, "250 °C": 0.43}}], "note_on_the_runs": "A run of rough relaxations has up to four, with the time of all and the steps of the longest.", "run_times": ["rough r²SCAN relaxations of a search, in our DFT code, 13 runs (180 to 181 atoms): 97 to 1,039 s each on 4 vCPUs (AMD EPYC, Intel Xeon).", "relaxations with a learned potential, and not DFT (181 atoms): 9 s on one shared H100.", "r²SCAN relaxation and single point, in our DFT code, 2 runs (180 to 181 atoms): 250 to 306 s each on 8 vCPUs (AMD EPYC).", "single points in HSE06, DD-PBE0, HISS, with the search for lower states, in our DFT code (181 atoms): 56 s on one H100.", "HSE06 relaxation and single point, in our DFT code (181 atoms): 21 s on one H100.", "r²SCAN force constants by finite differences, in our DFT code, 2 runs (180 to 181 atoms): 290 to 321 s each on 8 vCPUs (AMD EPYC, Intel Xeon).", "the molecule F₂ in each method, with its modes, in our DFT code (2 atoms): 213 s on 8 vCPUs (Intel Xeon).", "rough r²SCAN relaxations of a search, in our DFT code (180 atoms): 53 s on 8 vCPUs (AMD EPYC).", "single points in HSE06, DD-PBE0, HISS, with the search for lower states, in our DFT code (180 atoms): 57 s on one H200.", "HSE06 relaxation and single point, in our DFT code (180 atoms): 28 s on one H200.", "single points in r²SCAN, HSE06, DD-PBE0, HISS, with the search for lower states, in our DFT code (180 atoms): 139 s on one H200.", "single points in HSE06, with the search for lower states, in our DFT code (180 atoms): 39 s on one H200."]}